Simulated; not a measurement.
{"material": "amorphous SiTiO₄ on 3C-SiC", "family": "amorphous insulators on silicon, germanium and other cubic channels", "design": {"channel": "3C-SiC", "host": "Si", "guest": "Ti", "share": 0.5, "nitrogen": 0}, "what": "one periodic stack of amorphous SiTiO₄ and 3C-SiC(001), with two interfaces", "formula": "Ti15C60O80Si85", "method": "A stack is periodic, with two abrupt interfaces on 3C-SiC(001), and has no native oxide, interlayer, hydrogen or fixed charge. Both of the channel's faces end in Si. The insulator has just enough extra anions to take the electrons of the faces' cut bonds. The insulator was melted and quenched between the faces by the learned potential PET-MAD, with every mass set to 25 u, under restraints that keep the channel whole, its back bonds free of anions, the anions apart and the film unpolarised. Then r²SCAN relaxed it for up to about eight steps at one k-point, with the channel's inner planes held, and lined up the two sides by the potentials at their atoms. The insulator's edges are medians over 6 cells of the glass alone, which PET-MAD quenched and r²SCAN relaxed. They are from PBE0 with 1/ε∞ of exact exchange, in one snapshot of PET-MAD's zero-point and 300 K vibrations. The channel's edges are HSE06's at r²SCAN's lattice, with the valence edge raised as spin–orbit coupling raises r²SCAN's. The code is our DFT code, but for the channel's lattice and spin–orbit shift and the glass's ε∞, which are VASP's.", "check_against_measurements": {"summary": "This method failed its check, against internal photoemission from one group on 12 channels and photoemission from seven groups on silicon. Between channels, a change in the insulator's conduction edge over the channel's valence edge was 0.68 eV off (root mean square), where 0.5 was allowed and predicting no change gives 0.70. A change of insulator was 0.69 eV off for electrons, against 0.64, and 0.87 for holes, against 0.92. Without silica, both were about twice as far off as predicting no change. Against internal photoemission, the conduction edges of insulators other than silica lay 0.5 eV too low on silicon, on average, and 0.5 eV too high on germanium. Barriers for holes were 0.7 eV too high on average, and Al₂O₃'s and HfO₂'s on silicon 0.9 to 2.3 eV too high. Nine of the alloy channels weren't compared, SiGe among them. The channel's gap, which the barrier for electrons subtracts, is unchecked, as are the density, the permittivity and the bonds.", "properties": {}}, "caveats": ["The potential feels no long-range field, and it sets where the ions near the interface end up, and so the interface's dipole. Melting eight pairs again in r²SCAN moved their mean barriers by up to 0.7 eV, and the standard errors leave that out.", "A stack has a gap if r²SCAN gives it over 0.3 eV at its one k-point. The others are averaged in, and the mean is unsound if they are the majority.", "By our own rule, a cell is partly crystallised if its cations' strongest Bragg peak is over half a perfect crystal's. Glassy ones have 0.15 to 0.4 of it, and some lie between.", "The hybrid's gaps of these glasses can miss those of real films by about 2 eV either way. Silica's is 9.9 eV against a measured 8.9 (Afanas'ev and Stesmans, 2000)."], "against_photoemission": "This very pair wasn't compared. In the check's SiO₂ on 3C-SiC, the insulator's conduction edge over the channel's valence edge is within 0.1 eV of one group's measured value, and the barrier for holes is 1.09 eV above what follows from that group's gap of the insulator. This design may miss by another amount.", "this_stack": {"electron_barrier_ev": 1.84, "hole_barrier_ev": 2.517, "r2scan_gap_at_one_k_point_ev": 2.332}, "mean_of_all_stacks": {"electron_barrier_ev": 1.891, "hole_barrier_ev": 2.466, "percent_with_a_gap": 100.0}, "partly_crystallised": false, "strongest_bragg_peak_of_the_cations": 0.249, "mean_atom_of_the_channel_faces": {"bonds_to_insulator_anions": 2.05, "bonds_to_insulator_cations": 0.0, "bonds_along_the_face": 0.0, "share_with_under_four_bonds": 0.0}, "largest_force_left_ev_angstrom": 0.031, "quench_ps": 13.8, "structure_from_learned_potential": {"lattice_angstrom": [[8.708, 4.354, 0.0], [-4.354, 8.708, 0.0], [0.0, 0.0, 31.973]], "sites_fractional": [["Si", 0.9667, 0.9938, 0.4119], ["Si", 0.3259, 0.1105, 0.4091], ["Si", 0.2033, 0.3996, 0.4074], ["Si", 0.4997, 0.5001, 0.4071], ["Si", 0.3891, 0.7982, 0.4066], ["Si", 0.6736, 0.8903, 0.4033], ["Si", 0.6122, 0.2035, 0.4062], ["Si", 0.9044, 0.3011, 0.4074], ["Si", 0.7965, 0.5993, 0.4074], ["Si", 0.0951, 0.6984, 0.4076], ["C", 0.2555, 0.2508, 0.3744], ["C", 0.349, 0.9532, 0.3747], ["C", 0.4461, 0.6493, 0.374], ["C", 0.5536, 0.3517, 0.3737], ["C", 0.6474, 0.0496, 0.3726], ["C", 0.7431, 0.7451, 0.3728], ["C", 0.8513, 0.4499, 0.3745], ["C", 0.9498, 0.1463, 0.376], ["C", 0.0439, 0.8539, 0.3772], ["C", 0.1485, 0.5496, 0.3746], ["Si", 0.1026, 0.1975, 0.3414], ["Si", 0.1968, 0.9034, 0.3416], ["Si", 0.2979, 0.5992, 0.3401], ["Si", 0.4024, 0.3011, 0.3399], ["Si", 0.4971, 0.0003, 0.3393], ["Si", 0.5953, 0.6971, 0.3393], ["Si", 0.7016, 0.4009, 0.34], ["Si", 0.8, 0.099, 0.3399], ["Si", 0.8966, 0.7998, 0.3405], ["Si", 0.0, 0.4998, 0.3402], ["C", 0.15, 0.05, 0.3064], ["C", 0.45, 0.15, 0.3064], ["C", 0.35, 0.45, 0.3064], ["C", 0.65, 0.55, 0.3064], ["C", 0.55, 0.85, 0.3064], ["C", 0.85, 0.95, 0.3064], ["C", 0.75, 0.25, 0.3064], ["C", 0.05, 0.35, 0.3064], ["C", 0.95, 0.65, 0.3064], ["C", 0.25, 0.75, 0.3064], ["Si", 0.0, 0.0, 0.2724], ["Si", 0.3, 0.1, 0.2724], ["Si", 0.2, 0.4, 0.2724], ["Si", 0.5, 0.5, 0.2724], ["Si", 0.4, 0.8, 0.2724], ["Si", 0.7, 0.9, 0.2724], ["Si", 0.6, 0.2, 0.2724], ["Si", 0.9, 0.3, 0.2724], ["Si", 0.8, 0.6, 0.2724], ["Si", 0.1, 0.7, 0.2724], ["C", 0.25, 0.25, 0.2383], ["C", 0.35, 0.95, 0.2383], ["C", 0.45, 0.65, 0.2383], ["C", 0.55, 0.35, 0.2383], ["C", 0.65, 0.05, 0.2383], ["C", 0.75, 0.75, 0.2383], ["C", 0.85, 0.45, 0.2383], ["C", 0.95, 0.15, 0.2383], ["C", 0.05, 0.85, 0.2383], ["C", 0.15, 0.55, 0.2383], ["Si", 0.1, 0.2, 0.2043], ["Si", 0.2, 0.9, 0.2043], ["Si", 0.3, 0.6, 0.2043], ["Si", 0.4, 0.3, 0.2043], ["Si", 0.5, 1.0, 0.2043], ["Si", 0.6, 0.7, 0.2043], ["Si", 0.7, 0.4, 0.2043], ["Si", 0.8, 0.1, 0.2043], ["Si", 0.9, 0.8, 0.2043], ["Si", 1.0, 0.5, 0.2043], ["C", 0.15, 0.05, 0.1702], ["C", 0.45, 0.15, 0.1702], ["C", 0.35, 0.45, 0.1702], ["C", 0.65, 0.55, 0.1702], ["C", 0.55, 0.85, 0.1702], ["C", 0.85, 0.95, 0.1702], ["C", 0.75, 0.25, 0.1702], ["C", 0.05, 0.35, 0.1702], ["C", 0.95, 0.65, 0.1702], ["C", 0.25, 0.75, 0.1702], ["Si", 0.0, 0.0, 0.1362], ["Si", 0.3, 0.1, 0.1362], ["Si", 0.2, 0.4, 0.1362], ["Si", 0.5, 0.5, 0.1362], ["Si", 0.4, 0.8, 0.1362], ["Si", 0.7, 0.9, 0.1362], ["Si", 0.6, 0.2, 0.1362], ["Si", 0.9, 0.3, 0.1362], ["Si", 0.8, 0.6, 0.1362], ["Si", 0.1, 0.7, 0.1362], ["C", 0.25, 0.25, 0.1021], ["C", 0.35, 0.95, 0.1021], ["C", 0.45, 0.65, 0.1021], ["C", 0.55, 0.35, 0.1021], ["C", 0.65, 0.05, 0.1021], ["C", 0.75, 0.75, 0.1021], ["C", 0.85, 0.45, 0.1021], ["C", 0.95, 0.15, 0.1021], ["C", 0.05, 0.85, 0.1021], ["C", 0.15, 0.55, 0.1021], ["Si", 0.0966, 0.205, 0.0686], ["Si", 0.2006, 0.902, 0.0699], ["Si", 0.2991, 0.6013, 0.0665], ["Si", 0.399, 0.3005, 0.0686], ["Si", 0.5009, 0.9998, 0.0698], ["Si", 0.5961, 0.6979, 0.0669], ["Si", 0.6982, 0.4006, 0.0668], ["Si", 0.8001, 0.103, 0.0685], ["Si", 0.9012, 0.8016, 0.0686], ["Si", 0.001, 0.5023, 0.0663], ["C", 0.1506, 0.0538, 0.0373], ["C", 0.4509, 0.1488, 0.0364], ["C", 0.3431, 0.4459, 0.0307], ["C", 0.6402, 0.5493, 0.03], ["C", 0.5506, 0.8533, 0.035], ["C", 0.8491, 0.9519, 0.0359], ["C", 0.75, 0.2501, 0.034], ["C", 0.0433, 0.349, 0.0318], ["C", 0.9574, 0.6586, 0.0326], ["C", 0.2542, 0.759, 0.0341], ["Si", 0.9996, 0.0068, 0.0049], ["Si", 0.3008, 0.0987, 0.0055], ["Si", 0.1924, 0.3804, 0.9986], ["Si", 0.4936, 0.466, 0.9935], ["Si", 0.3994, 0.8292, 0.0012], ["Si", 0.7021, 0.8996, 0.0019], ["Si", 0.6046, 0.1861, 0.0024], ["Si", 0.8806, 0.3046, 0.9925], ["Si", 0.7998, 0.611, 0.0012], ["Si", 0.1048, 0.7313, 0.9981], ["O", 0.2436, 0.7485, 0.4309], ["O", 0.1195, 0.1925, 0.8299], ["O", 0.4229, 0.0608, 0.5285], ["Ti", 0.0758, 0.8846, 0.566], ["O", 0.8905, 0.7098, 0.6721], ["Si", 0.6861, 0.7199, 0.5397], ["O", 0.517, 0.0189, 0.7753], ["O", 0.8196, 0.9935, 0.9073], ["O", 0.5048, 0.8244, 0.8318], ["O", 0.4447, 0.9948, 0.6477], ["O", 0.1664, 0.9869, 0.5275], ["O", 0.0612, 0.7008, 0.5588], ["Ti", 0.3769, 0.5397, 0.6293], ["O", 0.1399, 0.4153, 0.9504], ["O", 0.9877, 0.0297, 0.4619], ["O", 0.3149, 0.6792, 0.8873], ["Ti", 0.7842, 0.3131, 0.8095], ["Ti", 0.1571, 0.5798, 0.7748], ["O", 0.1007, 0.5928, 0.6365], ["O", 0.0307, 0.4402, 0.57], ["O", 0.9603, 0.1451, 0.9805], ["O", 0.214, 0.0868, 0.6607], ["O", 0.0462, 0.874, 0.9773], ["O", 0.8593, 0.4753, 0.9791], ["O", 0.0779, 0.0316, 0.7683], ["O", 0.6727, 0.0343, 0.5018], ["O", 0.1338, 0.2746, 0.7334], ["O", 0.9725, 0.9252, 0.6211], ["Si", 0.4858, 0.1833, 0.775], ["O", 0.8315, 0.2527, 0.8613], ["O", 0.0829, 0.5738, 0.7188], ["O", 0.5098, 0.3146, 0.5376], ["O", 0.5491, 0.8172, 0.5372], ["O", 0.9458, 0.6489, 0.4306], ["Si", 0.5966, 0.0454, 0.6317], ["O", 0.2568, 0.2635, 0.5097], ["O", 0.2615, 0.2289, 0.9729], ["O", 0.9954, 0.6697, 0.7918], ["O", 0.6481, 0.5498, 0.4306], ["O", 0.9113, 0.9535, 0.5446], ["Si", 0.3779, 0.2164, 0.54], ["O", 0.1798, 0.4452, 0.8157], ["O", 0.7885, 0.3265, 0.5732], ["O", 0.4415, 0.7486, 0.9594], ["O", 0.7111, 0.9571, 0.6561], ["O", 0.5448, 0.4945, 0.6127], ["Ti", 0.2951, 0.3524, 0.72], ["O", 0.3242, 0.5, 0.7466], ["Ti", 0.8203, 0.6766, 0.8067], ["O", 0.2837, 0.318, 0.8836], ["Ti", 0.8173, 0.8224, 0.6335], ["O", 0.7575, 0.2503, 0.4308], ["O", 0.4151, 0.5066, 0.9493], ["O", 0.0754, 0.1758, 0.9105], ["O", 0.9738, 0.9686, 0.842], ["O", 0.625, 0.0245, 0.5826], ["O", 0.2171, 0.0817, 0.4444], ["Si", 0.564, 0.9834, 0.5371], ["O", 0.6466, 0.0413, 0.9783], ["O", 0.773, 0.4983, 0.8097], ["O", 0.2792, 0.5454, 0.5811], ["O", 0.0543, 0.3463, 0.4314], ["Si", 0.609, 0.9094, 0.8017], ["O", 0.3514, 0.4507, 0.4306], ["O", 0.3266, 0.2132, 0.5891], ["O", 0.2694, 0.7137, 0.7927], ["O", 0.5354, 0.8458, 0.4305], ["Ti", 0.3717, 0.1932, 0.6421], ["O", 0.7043, 0.798, 0.7773], ["Si", 0.0534, 0.6717, 0.6801], ["O", 0.4731, 0.1577, 0.4315], ["O", 0.9848, 0.2202, 0.5246], ["Si", 0.3332, 0.6466, 0.9357], ["Si", 0.1042, 0.0317, 0.8188], ["O", 0.2373, 0.9514, 0.8363], ["Ti", 0.6282, 0.4157, 0.5673], ["O", 0.9495, 0.1147, 0.6992], ["Si", 0.0143, 0.1649, 0.7441], ["Ti", 0.1278, 0.1316, 0.4959], ["Ti", 0.8341, 0.9474, 0.4952], ["Si", 0.8268, 0.9266, 0.8612], ["O", 0.9967, 0.2079, 0.6098], ["O", 0.8987, 0.2425, 0.7706], ["O", 0.1825, 0.6595, 0.9588], ["Ti", 0.8828, 0.1713, 0.9094], ["O", 0.8115, 0.9303, 0.4294], ["O", 0.7955, 0.2733, 0.9467], ["O", 0.7528, 0.7393, 0.5869], ["O", 0.3869, 0.7051, 0.6538], ["O", 0.4291, 0.2207, 0.7282], ["O", 0.7822, 0.7677, 0.5009], ["Si", 0.2414, 0.3031, 0.8331], ["Ti", 0.0312, 0.0853, 0.6501], ["O", 0.3428, 0.9689, 0.9777], ["O", 0.2309, 0.874, 0.6011], ["Ti", 0.2911, 0.8684, 0.6519], ["O", 0.3692, 0.2393, 0.8075], ["O", 0.3252, 0.3764, 0.6611], ["Ti", 0.3279, 0.7895, 0.8396], ["O", 0.6215, 0.2643, 0.7881], ["O", 0.5641, 0.2076, 0.6389], ["O", 0.5483, 0.3177, 0.9764], ["O", 0.6523, 0.5604, 0.5333], ["Si", 0.1892, 0.2821, 0.9232], ["O", 0.8121, 0.7616, 0.858], ["Si", 0.1143, 0.5704, 0.5858], ["O", 0.1407, 0.8153, 0.6834], ["O", 0.7501, 0.7566, 0.9774], ["O", 0.7088, 0.9986, 0.8321], ["Si", 0.9506, 0.2953, 0.5681]]}, "structure_after_r2scan": {"lattice_angstrom": [[8.708, 4.354, 0.0], [-4.354, 8.708, 0.0], [0.0, 0.0, 31.973]], "sites_fractional": [["Si", 0.971, 0.9861, 0.4131], ["Si", 0.3315, 0.1153, 0.4092], ["Si", 0.2045, 0.4004, 0.4073], ["Si", 0.5013, 0.5003, 0.4071], ["Si", 0.3918, 0.7989, 0.4071], ["Si", 0.6782, 0.893, 0.4051], ["Si", 0.6166, 0.2049, 0.4059], ["Si", 0.907, 0.3015, 0.4076], ["Si", 0.7984, 0.5991, 0.4073], ["Si", 0.0974, 0.6983, 0.4072], ["C", 0.2571, 0.2515, 0.3744], ["C", 0.3492, 0.9549, 0.3757], ["C", 0.4477, 0.65, 0.3742], ["C", 0.5549, 0.3522, 0.3737], ["C", 0.6505, 0.0495, 0.373], ["C", 0.7451, 0.7473, 0.3737], ["C", 0.8522, 0.4496, 0.3744], ["C", 0.953, 0.1436, 0.3775], ["C", 0.0446, 0.8522, 0.3765], ["C", 0.1504, 0.5498, 0.3744], ["Si", 0.1036, 0.197, 0.3418], ["Si", 0.1975, 0.9036, 0.3418], ["Si", 0.2993, 0.5997, 0.3402], ["Si", 0.4035, 0.3017, 0.3399], ["Si", 0.4989, 0.001, 0.3399], ["Si", 0.5972, 0.6982, 0.3398], ["Si", 0.7025, 0.4014, 0.34], ["Si", 0.8022, 0.0984, 0.3405], ["Si", 0.8974, 0.7999, 0.3406], ["Si", 0.001, 0.5, 0.3404], ["C", 0.15, 0.05, 0.3064], ["C", 0.45, 0.15, 0.3064], ["C", 0.35, 0.45, 0.3064], ["C", 0.65, 0.55, 0.3064], ["C", 0.55, 0.85, 0.3064], ["C", 0.85, 0.95, 0.3064], ["C", 0.75, 0.25, 0.3064], ["C", 0.05, 0.35, 0.3064], ["C", 0.95, 0.65, 0.3064], ["C", 0.25, 0.75, 0.3064], ["Si", 0.0, 0.0, 0.2724], ["Si", 0.3, 0.1, 0.2724], ["Si", 0.2, 0.4, 0.2724], ["Si", 0.5, 0.5, 0.2724], ["Si", 0.4, 0.8, 0.2724], ["Si", 0.7, 0.9, 0.2724], ["Si", 0.6, 0.2, 0.2724], ["Si", 0.9, 0.3, 0.2724], ["Si", 0.8, 0.6, 0.2724], ["Si", 0.1, 0.7, 0.2724], ["C", 0.25, 0.25, 0.2383], ["C", 0.35, 0.95, 0.2383], ["C", 0.45, 0.65, 0.2383], ["C", 0.55, 0.35, 0.2383], ["C", 0.65, 0.05, 0.2383], ["C", 0.75, 0.75, 0.2383], ["C", 0.85, 0.45, 0.2383], ["C", 0.95, 0.15, 0.2383], ["C", 0.05, 0.85, 0.2383], ["C", 0.15, 0.55, 0.2383], ["Si", 0.1, 0.2, 0.2043], ["Si", 0.2, 0.9, 0.2043], ["Si", 0.3, 0.6, 0.2043], ["Si", 0.4, 0.3, 0.2043], ["Si", 0.5, 1.0, 0.2043], ["Si", 0.6, 0.7, 0.2043], ["Si", 0.7, 0.4, 0.2043], ["Si", 0.8, 0.1, 0.2043], ["Si", 0.9, 0.8, 0.2043], ["Si", 1.0, 0.5, 0.2043], ["C", 0.15, 0.05, 0.1702], ["C", 0.45, 0.15, 0.1702], ["C", 0.35, 0.45, 0.1702], ["C", 0.65, 0.55, 0.1702], ["C", 0.55, 0.85, 0.1702], ["C", 0.85, 0.95, 0.1702], ["C", 0.75, 0.25, 0.1702], ["C", 0.05, 0.35, 0.1702], ["C", 0.95, 0.65, 0.1702], ["C", 0.25, 0.75, 0.1702], ["Si", 0.0, 0.0, 0.1362], ["Si", 0.3, 0.1, 0.1362], ["Si", 0.2, 0.4, 0.1362], ["Si", 0.5, 0.5, 0.1362], ["Si", 0.4, 0.8, 0.1362], ["Si", 0.7, 0.9, 0.1362], ["Si", 0.6, 0.2, 0.1362], ["Si", 0.9, 0.3, 0.1362], ["Si", 0.8, 0.6, 0.1362], ["Si", 0.1, 0.7, 0.1362], ["C", 0.25, 0.25, 0.1021], ["C", 0.35, 0.95, 0.1021], ["C", 0.45, 0.65, 0.1021], ["C", 0.55, 0.35, 0.1021], ["C", 0.65, 0.05, 0.1021], ["C", 0.75, 0.75, 0.1021], ["C", 0.85, 0.45, 0.1021], ["C", 0.95, 0.15, 0.1021], ["C", 0.05, 0.85, 0.1021], ["C", 0.15, 0.55, 0.1021], ["Si", 0.0971, 0.2042, 0.0683], ["Si", 0.2007, 0.9009, 0.0699], ["Si", 0.2994, 0.5999, 0.0666], ["Si", 0.399, 0.2997, 0.0685], ["Si", 0.5011, 0.9987, 0.0698], ["Si", 0.5965, 0.697, 0.0669], ["Si", 0.6986, 0.3993, 0.0665], ["Si", 0.8006, 0.1018, 0.0683], ["Si", 0.9013, 0.8002, 0.0685], ["Si", 0.0011, 0.5005, 0.0661], ["C", 0.1504, 0.052, 0.0374], ["C", 0.4509, 0.1474, 0.0366], ["C", 0.3429, 0.4443, 0.0305], ["C", 0.6401, 0.548, 0.0302], ["C", 0.5507, 0.8518, 0.035], ["C", 0.8493, 0.95, 0.0359], ["C", 0.7503, 0.2479, 0.0338], ["C", 0.0434, 0.3479, 0.0308], ["C", 0.9563, 0.6561, 0.0327], ["C", 0.2538, 0.7571, 0.0345], ["Si", 0.0002, 0.0031, 0.0051], ["Si", 0.3018, 0.0945, 0.0062], ["Si", 0.1924, 0.3797, 0.9977], ["Si", 0.4952, 0.4637, 0.9942], ["Si", 0.399, 0.8259, 0.0017], ["Si", 0.7024, 0.8978, 0.0021], ["Si", 0.6045, 0.1838, 0.0028], ["Si", 0.8798, 0.3014, 0.9918], ["Si", 0.7992, 0.6083, 0.0012], ["Si", 0.1041, 0.7274, 0.9991], ["O", 0.2451, 0.7497, 0.4306], ["O", 0.1292, 0.1696, 0.8301], ["O", 0.4723, 0.0064, 0.5465], ["Ti", 0.1382, 0.8398, 0.5657], ["O", 0.9555, 0.6528, 0.6758], ["Si", 0.7458, 0.6747, 0.5456], ["O", 0.5296, 0.9863, 0.7744], ["O", 0.8293, 0.9707, 0.9056], ["O", 0.522, 0.7972, 0.833], ["O", 0.5005, 0.9421, 0.6618], ["O", 0.2223, 0.9216, 0.5224], ["O", 0.1319, 0.6558, 0.5597], ["Ti", 0.4371, 0.4879, 0.629], ["O", 0.1437, 0.4055, 0.9482], ["O", 0.0237, 0.984, 0.4622], ["O", 0.3127, 0.6682, 0.8886], ["Ti", 0.7936, 0.2806, 0.8067], ["Ti", 0.1836, 0.5455, 0.7798], ["O", 0.1642, 0.5455, 0.6363], ["O", 0.0749, 0.3995, 0.5709], ["O", 0.9599, 0.1399, 0.9798], ["O", 0.2682, 0.0438, 0.6685], ["O", 0.0481, 0.87, 0.9778], ["O", 0.8555, 0.4717, 0.9788], ["O", 0.0936, 0.0032, 0.769], ["O", 0.7208, 0.9952, 0.5161], ["O", 0.1571, 0.2506, 0.7401], ["O", 0.0266, 0.8792, 0.6254], ["Si", 0.4929, 0.1505, 0.7745], ["O", 0.8354, 0.2217, 0.8585], ["O", 0.1583, 0.5137, 0.7174], ["O", 0.5551, 0.2641, 0.544], ["O", 0.608, 0.77, 0.5497], ["O", 0.9482, 0.6496, 0.43], ["Si", 0.6554, 0.9883, 0.6474], ["O", 0.2919, 0.1954, 0.5311], ["O", 0.2625, 0.2222, 0.9732], ["O", 0.0094, 0.6225, 0.7846], ["O", 0.6497, 0.55, 0.4306], ["O", 0.9727, 0.9154, 0.5472], ["Si", 0.4291, 0.1636, 0.5568], ["O", 0.1989, 0.4213, 0.8227], ["O", 0.8402, 0.2731, 0.5794], ["O", 0.4375, 0.7435, 0.9598], ["O", 0.768, 0.8883, 0.6682], ["O", 0.6088, 0.4399, 0.6159], ["Ti", 0.3039, 0.3491, 0.7227], ["O", 0.3634, 0.4552, 0.7603], ["Ti", 0.8365, 0.6432, 0.8043], ["O", 0.3004, 0.2817, 0.8859], ["Ti", 0.8797, 0.772, 0.6391], ["O", 0.7601, 0.2518, 0.4311], ["O", 0.4166, 0.5011, 0.9496], ["O", 0.0753, 0.1668, 0.9099], ["O", 0.9949, 0.9378, 0.8429], ["O", 0.6825, 0.9763, 0.5976], ["O", 0.2331, 0.1089, 0.4486], ["Si", 0.619, 0.9366, 0.552], ["O", 0.6489, 0.04, 0.9783], ["O", 0.7838, 0.4674, 0.8086], ["O", 0.3366, 0.4822, 0.581], ["O", 0.0551, 0.3512, 0.4306], ["Si", 0.6242, 0.8776, 0.8009], ["O", 0.3529, 0.4503, 0.4306], ["O", 0.4103, 0.1744, 0.6074], ["O", 0.2803, 0.6917, 0.7949], ["O", 0.5379, 0.8465, 0.431], ["Ti", 0.4398, 0.1521, 0.6631], ["O", 0.7142, 0.7615, 0.7764], ["Si", 0.1186, 0.6187, 0.6802], ["O", 0.4798, 0.158, 0.4314], ["O", 0.0203, 0.1811, 0.5242], ["Si", 0.3309, 0.6386, 0.9373], ["Si", 0.1201, 0.0082, 0.8193], ["O", 0.2586, 0.9354, 0.8364], ["Ti", 0.6842, 0.3672, 0.5689], ["O", 0.9948, 0.0893, 0.6962], ["Si", 0.0364, 0.1378, 0.7438], ["Ti", 0.1704, 0.0877, 0.5017], ["Ti", 0.8782, 0.9135, 0.4999], ["Si", 0.8445, 0.8991, 0.8602], ["O", 0.0698, 0.1587, 0.6074], ["O", 0.9094, 0.2093, 0.7675], ["O", 0.1805, 0.6484, 0.9606], ["Ti", 0.8845, 0.1538, 0.9096], ["O", 0.8136, 0.9357, 0.4329], ["O", 0.8015, 0.2688, 0.9444], ["O", 0.8248, 0.6885, 0.591], ["O", 0.4423, 0.6597, 0.6496], ["O", 0.4322, 0.1883, 0.7277], ["O", 0.83, 0.7337, 0.5055], ["Si", 0.258, 0.2716, 0.8357], ["Ti", 0.0931, 0.0432, 0.6509], ["O", 0.3443, 0.9658, 0.9782], ["O", 0.2835, 0.8555, 0.604], ["Ti", 0.3482, 0.8225, 0.6541], ["O", 0.382, 0.2025, 0.8093], ["O", 0.3824, 0.3518, 0.6677], ["Ti", 0.3431, 0.7716, 0.8412], ["O", 0.6298, 0.2342, 0.7852], ["O", 0.632, 0.1473, 0.6611], ["O", 0.5521, 0.3165, 0.9768], ["O", 0.713, 0.5158, 0.5364], ["Si", 0.1939, 0.2663, 0.9241], ["O", 0.8342, 0.7326, 0.8551], ["Si", 0.1744, 0.5197, 0.5856], ["O", 0.2043, 0.7609, 0.6865], ["O", 0.7499, 0.7544, 0.9779], ["O", 0.7298, 0.9674, 0.829], ["Si", 0.0019, 0.2507, 0.5697]]}, "definitions": "The barrier for holes is the channel's valence edge less the insulator's, and that for electrons is the insulator's conduction edge less the channel's. By our own rule, the glass's valence edge passes over one filled level for every 20 anions, which in oxides usually puts it 0.2 to 0.7 eV under the highest, and with nitrogen can put it further. Its conduction edge passes over up to as many empty levels that are spread over fewer than ten atoms.", "run_times": ["r²SCAN and HSE06 on the channel's crystal in our DFT code (8 atoms): 9 s on 16 vCPUs (AMD EPYC).", "melt, quench and vibrations of the glass with PET-MAD, 6 runs (108 atoms): 1,523 to 1,794 s each on 4 vCPUs (AMD EPYC).", "r²SCAN relaxation of the glass in our DFT code, 6 runs (108 atoms): 120 to 545 s each on 16 vCPUs (AMD EPYC, Intel Xeon).", "levels of the glass in our DFT code, once with HSE06 and twice with dielectric-dependent PBE0, 6 runs (108 atoms): 301 to 599 s each on 16 vCPUs (AMD EPYC, Intel Xeon).", "melt and quench of the insulator on the channel with PET-MAD, 10 runs (240 atoms): 1,081 to 1,509 s each on 16 vCPUs (AMD EPYC).", "r²SCAN relaxation of the stack in our DFT code, 10 runs (240 atoms): 93 to 221 s each on 16 vCPUs (AMD EPYC, Intel Xeon)."]}